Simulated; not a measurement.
{"formula": "OsSi", "space_group": "P2_13", "property": "Seebeck coefficient against doping and temperature", "of": {"carriers": "holes"}, "method": {"name": "Boltzmann equation at a constant relaxation time, on r²SCAN's bands with spin–orbit coupling", "program": "The DFT code and BoltzTraP2 26.3.1", "known_error": "In our tests on 18 doped crystals with gaps under 1 eV in r²SCAN, it missed 76 measured coefficients by 24 μV/K in the median, and nine in ten by under 100."}, "notes": ["BoltzTraP2 interpolated the bands from 132 k-points that symmetry leaves distinct, and misses further points near the edges by about 2 meV.", "In an intermetallic compound of a transition metal, HSE06 can make the gap far too wide.", "The undoped values hang on the gap, and the coefficient above all on the assumption that electrons and holes have the same relaxation time.", "Each mass is that of one parabolic band with as many holes and the same conductivity or Seebeck coefficient. Those are of the holes alone, and count the undoped crystal's own among them.", "While one sign of carrier conducts, the coefficient depends on how the relaxation time changes with energy, and not on its length. The second set of values has scattering in proportion to the density of states, which in doped crystals missed measurements by more, nearly always falling short, and sometimes had the wrong sign.", "Doping only moves the Fermi level in the static crystal's bands, which is crude at 10²¹ per cm³. Phonon drag and polarons are left out, and whether the crystal can be so doped or so heated isn't calculated.", "The remaining notes are on the crystal's structure and ground state.", "In an intermetallic compound, boride, carbide or silicide of a transition metal, the gap in r²SCAN can be too wide as well as too narrow.", "With spin–orbit coupling a gap in r²SCAN is usually too narrow, so it needn't be nearer the real one than the gap without."], "caution": "Some of these results are doubtful; see the notes after them.", "structure": {"cell": {"a": 4.758}, "sites": [["Os", "4a", 0.1264, 0.1264, 0.1264], ["Si", "4a", 0.4145, 0.4145, 0.4145]], "relaxed_in": "r²SCAN", "starting_structure": "a measured one from the Crystallography Open Database"}, "values": {"net_doping_per_cm3": [1e+18, 1e+19, 1e+20, 1e+21], "seebeck_coefficient_microvolt_per_K": {"300 K": [460, 383, 196, 58], "600 K": [67, 126, 250, 106], "900 K": [41, 51, 131, 146]}, "seebeck_coefficient_with_scattering_by_density_of_states_microvolt_per_K": {"300 K": [474, 326, 144, 34], "600 K": [219, 238, 214, 74], "900 K": [161, 164, 181, 103]}, "conductivity_over_relaxation_time_1e18_per_ohm_m_s": {"300 K": [0.035, 0.28, 2.7, 21], "600 K": [0.88, 0.94, 2.5, 19], "900 K": [3.7, 3.8, 4.4, 18]}, "undoped_seebeck_coefficient_microvolt_per_K": {"300 K": 108, "600 K": 59, "900 K": 40}, "undoped_seebeck_coefficient_with_scattering_by_density_of_states_microvolt_per_K": {"300 K": 353, "600 K": 216, "900 K": 160}, "undoped_conductivity_over_relaxation_time_1e18_per_ohm_m_s": {"300 K": 0.019, "600 K": 0.87, "900 K": 3.7}, "undoped_carriers_of_each_sign_per_cm3": {"300 K": 4.1e+17, "600 K": 2.3e+19, "900 K": 1.1e+20}, "fermi_level_below_the_valence_band_top_eV": {"300 K": [-0.11, -0.05, 0.02, 0.15], "600 K": [-0.12, -0.11, -0.03, 0.14], "900 K": [-0.1, -0.1, -0.07, 0.11]}, "conductivity_mass_in_electron_masses": {"300 K": [1.0, 1.0, 1.0, 1.4], "600 K": [1.2, 1.2, 1.2, 1.5], "900 K": [1.4, 1.4, 1.4, 1.6]}, "seebeck_mass_in_electron_masses": {"300 K": [2.0, 2.0, 2.0, 2.0], "600 K": [2.0, 2.0, 2.0, 1.9], "900 K": [2.0, 2.0, 2.0, 2.0]}, "highest_power_factor_over_relaxation_time_1e10_W_per_m_K2_s": {"300 K": 11, "600 K": 24, "900 K": 38}, "doping_at_that_power_factor_per_cm3": {"300 K": 2e+20, "600 K": 5e+20, "900 K": 1e+21}, "seebeck_coefficient_at_that_power_factor_microvolt_per_K": {"300 K": 146, "600 K": 157, "900 K": 146}, "gap_of_these_bands_eV": 0.29}, "ground_state": {"method": "r²SCAN", "program": "dft", "energy_above_hull_meV_per_atom": 0, "magnetic_order": "none"}, "notes_on_the_results": {"notes": ["The undoped crystal's own electrons and holes change the coefficient by 10 μV/K or more up to 10¹⁸ per cm³ at 300 K, up to 10²⁰ at 600 K and up to 10²⁰ at 900 K, and the second set's often at heavier doping and lower temperature too. Those values hang on the gap, and on giving electrons and holes the same relaxation time. HSE06 gives these bands a gap of 0.77 eV.", "The bands have a gap of 0.29 eV, against a gap of 0.61 eV without spin–orbit coupling.", "Within 0.3 eV of their top, the valence bands have maxima at a point near k = (0.29, 0, 0) (6 valleys, in one spin–orbit branch). Here k is in the reciprocal axes of the conventional cell. Valleys with a barrier of under 15 meV between them count as one. Where the coupling parts the spins, a valley that is named for a point may lie beside it.", "The highest power factor is sought among the dopings of 10¹⁷ to 10²¹ per cm³ that give the coefficient the carriers' own sign, and leave the Fermi level within 0.5 eV of the gap. At 900 K it is still rising at one of those limits."]}, "run_times": {"this_property": ["r²SCAN+SOC single point with band energies, 2 runs (8 atoms, 250 k-points): 7 s (bands at 35 k-points) and 19 s (bands at 114 k-points) on 16 vCPUs (Intel Xeon).", "r²SCAN+SOC single point with band energies (8 atoms, 250 k-points, bands at 15 k-points): 23 s on 4 vCPUs (Intel Xeon).", "BoltzTraP2, band interpolation and Boltzmann transport (8 atoms, 16 bands, 132 irreducible k-points): 6 s on 4 vCPUs (AMD EPYC).", "BoltzTraP2, band interpolation and search for valleys (8 atoms, 16 bands, 132 irreducible k-points): 3 s on 4 vCPUs (AMD EPYC).", "Together these used 9.1 vCPU-minutes."]}}